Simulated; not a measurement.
{"material": "anatase TiO₂ with 1 Al for Ti and 1 interstitial Li in 16 formula units, in the lowest arrangement found, stress-free", "wanted": "its permittivity, soft modes and gap, as a capacitor's dielectric", "series": ["anatase TiO₂ with 1 Al for Ti in 16 formula units, made neutral, in the lowest arrangement found, stress-free: what makes it neutral changes", "anatase TiO₂ with n times 1 Al for Ti and 1 interstitial Li, in the lowest arrangement found, stress-free: the share changes", "anatase TiO₂ with 1 M for Ti and 1 interstitial Li in 16 formula units, in the lowest arrangement found, stress-free: M changes"], "method": "Plane-wave PAW DFT in VASP 6.6.1 (a patched build, r10), at 0 K and without spin, in a neutral periodic cell, Ti₁₅AlLiO₃₂. It has a cutoff of 600 eV, mostly the GW potentials, a correction for Pulay stress, and 4 k-points, moved a quarter of a step off Γ. The learned potential PET-MAD relaxed all 6 distinct arrangements of the added and missing atoms. It then searched for distortions from 190 shaken starts, and PBEsol relaxed its lowest 6 minima and went on from the lowest. The arrangements had two searches, of which the second and longer favoured symmetric ones, and replaced the first only if PBEsol put it 3 meV per formula unit lower. Each functional relaxed the atoms and the lattice itself, and went on downhill wherever a vibration at Γ was unstable, alone or with a strain, whose stiffness was taken from the learned potential. So only distortions with this cell's period were tried. Force constants are by central differences: along all 144 directions in PBEsol, and along the soft and polar ones (19 in r²SCAN+rVV10 and 22 in the LDA) in the others, with PBEsol's between the rest. Optical permittivities and Born charges are by perturbation theory, which VASP doesn't have for meta-GGAs. So each permittivity that is labelled r²SCAN+rVV10 has that functional's structure and forces, but PBEsol's optical part and Born charges on that structure. For fields of 1 MV/cm, the atoms are relaxed at fixed strain under the field's forces on their zero-field Born charges, with the symmetry that the field leaves. Gaps are on a finer mesh through Γ. A hybrid's is for the r²SCAN+rVV10 structure, as PBEsol's gap there plus the hybrid's change from it on a coarse mesh. The dielectric-dependent hybrid is PBE0 with its share of exact exchange set to 1 over PBEsol's mean optical permittivity there.", "definitions": "Permittivities are relative and at fixed strain, for one domain with classical ions at 0 K, and have no part from moving walls, hopping defects or carriers. a, b and c are the conventional axes of the ideal anatase structure, as this cell deforms them. Where it shears them, values along a, b and c are along the three perpendicular directions that lie nearest to them. A mean is a third of the trace. A numerical range is for every force constant being 0.1 eV/Å² stiffer or softer, and a permittivity is given as over a value where a direction that carries a dipole is too flat to resolve. The permittivity between two fields is the change in electric displacement over the change in field, each applied to the relaxed cell. An axis's soft mode is the lowest transverse vibration that gives at least a tenth of the ions' permittivity along it, or else the one that gives most. Where several give about a tenth, a slight change in the forces can change which that is. A negative frequency is an imaginary one. A polar distortion is one that allows a polarisation which the ions on their ideal sites wouldn't, and may be only a dopant's off-centring. Shifts are from the nearest ideal sites, less the anions' mean shift. Their polarisation has no part from the electrons, and includes that of the atoms that move around a dopant or vacancy, which isn't ferroelectricity. Space groups hold within 0.012 Å, and coordinations are Hoppe's effective ones. A cell's framework is the bonds of the cations on Ti's sites, up to 1.3 times each one's mean length. The cell counts as its phase while it keeps most of the ideal framework's bonds, gains few others, and keeps roughly its shape, so it may be tilted, distorted, or rebuilt around a dopant.", "known_errors": ["Against measurements, where the first method is judged by marks that were set beforehand. In these checks alone, a cell with any polar distortion counts as having a 1/ε of 0, since none of the measured crystals is ferroelectric.", "1/ε of rutile, anatase, SnO₂ and GeO₂ at room temperature, in r²SCAN+rVV10, PBEsol and the LDA: 7 values are off by a mean 27%, 31% and 21%, or with signs −23%, −31% and −19% (mark 20%). That misses.", "1/ε of rutile, titanates and BaZrO₃ under 50 K, in r²SCAN+rVV10, PBEsol and the LDA: 6 values are off by a mean 32%, 49% and 31%, or with signs −27%, −49% and −2.7% (mark 20%). That misses.", "1/ε between undoped oxides or their axes, in r²SCAN+rVV10, PBEsol and the LDA: 20 changes are off by 23%, 24% and 26% of their mean size (mark 50%); the sign is right in 20, 20 and 20 of 20 (mark 80%). That passes. Scored again afterwards, with each polar cell's own permittivity: 20 changes are off by 24%, 26% and 26% of their mean size; the sign is right in 20, 19 and 20 of 20.", "1/ε with doping or alloying, in rutile, perovskites and MgO, where Al in rutile has only a sign, in r²SCAN+rVV10, PBEsol and the LDA: 7 changes are off by 132%, 122% and 136% of their mean size (mark 50%); the sign is right in 8, 5 and 7 of 10 (mark 80%). That misses. Scored again afterwards, with each polar cell's own permittivity: 7 changes are off by 62%, 72% and 63% of their mean size; the sign is right in 8, 6 and 7 of 10.", "SrTiO₃'s permittivity between ±1 MV/cm at room temperature, from a fit that is probably extrapolated, and which of two directions in rutile a field lowers more, in r²SCAN+rVV10, PBEsol and the LDA: 1 value is off by 39%, 54% and 17%, or with signs 39%, 54% and 17% (mark 30%); the sign is right in 1, 1 and 1 of 1 (mark 100%). That misses.", "Undoped oxides' soft modes at room temperature, in r²SCAN+rVV10, PBEsol and the LDA: 11 values are off by a mean 17%, 27% and 15%, or with signs −14%, −27% and −9% (mark 15%). That misses.", "Undoped oxides' lattice constants at room temperature, in r²SCAN+rVV10, PBEsol and the LDA: 12 values are off by a mean 0.2%, 0.3% and 1.2%, or with signs −0.2%, −0.3% and −1.2% (mark 0.5%). That passes.", "Undoped oxides' optical permittivity, which for the first method is PBEsol's on its structure, in r²SCAN+rVV10, PBEsol and the LDA: 7 values are off by a mean 15%, 16% and 15%, or with signs 15%, 16% and 15% (mark 10%). That misses.", "Undoped oxides' gaps, mostly optical ones, in HSE06, the dielectric-dependent hybrid, r²SCAN+rVV10, PBEsol and the LDA: 18 values are off by a mean 8%, 6%, 29%, 42% and 40%, or with signs −2.6%, 3.0%, −29%, −42% and −40% (mark 10%); 11 changes are off by 38%, 20%, 38%, 48% and 43% of their mean size (mark 50%); the sign is right in 10, 11, 10, 9 and 10 of 11 (mark 80%). That passes.", "A ferroelectric cell's permittivity is that of one frozen domain. So a dopant or strain that makes it more polar can lower it here, and yet raise it at room temperature, by bringing the Curie point nearer. No such permittivity has a check against measurements.", "A finer k-mesh moved a soft mode's force constant by up to 0.1 eV/Å² in rutile, anatase and SrTiO₃, which is about 3% of a permittivity of 100, and 30% of one of 1,000. Equivalent axes can differ by as much. Four cases were repeated whole on finer meshes, which moved their gaps by under 1%.", "In the first 63 repeats in Quantum ESPRESSO, with other potentials, PBEsol's 1/ε differed by a median 3%. Soft crystals differed more: KTaO₃'s permittivity was about 330 here and 2,500 there, and BaO's 109 and 75.", "A doped cell is one arrangement, and not an average over them. So the arrangement, and the cell's shape, can decide the sign of a change, and of a trend with the share.", "The learned potential slightly favours polar forms. Of the first 135 cells that were searched again from another seed, two ended lower, by 1 and 4 meV per formula unit. "], "static_permittivity_along_a_b_c": {"r²SCAN+rVV10": [54.2, 54.2, 28.1], "PBEsol": [60.0, 60.0, 29.6], "LDA": [49.7, 49.7, 27.8]}, "mean_static_permittivity": {"r²SCAN+rVV10": 45.5, "PBEsol": 49.8, "LDA": 42.4}, "optical_permittivity_along_a_b_c": {"PBEsol on the r²SCAN+rVV10 structure": [6.56, 6.56, 6.02], "PBEsol": [6.54, 6.54, 6.01], "LDA": [6.58, 6.58, 6.02]}, "along b (the most polarisable axis in PBEsol)": {"static_permittivity's_numerical_range": {"r²SCAN+rVV10": [53.4, 54.9], "PBEsol": [59.0, 61.0], "LDA": [49.0, 50.3]}, "permittivity_between_fields_of_±1_MV_per_cm": {"r²SCAN+rVV10": 53.8, "PBEsol": 59.3, "LDA": 49.3}, "polarisation_gained_in_each_field_uC_per_cm2": {"r²SCAN+rVV10": [4.67, 4.67], "PBEsol": [5.16, 5.17], "LDA": [4.28, 4.27]}, "energy_stored_in_each_field_J_per_cm3": {"r²SCAN+rVV10": [2.33, 2.33], "PBEsol": [2.56, 2.57], "LDA": [2.13, 2.12]}}, "soft_mode_along_a_b_c_per_cm": {"r²SCAN+rVV10": [215, 215, 96], "PBEsol": [200, 200, 310], "LDA": [251, 251, 92]}, "its_share_of_the_ions'_permittivity": {"r²SCAN+rVV10": [0.18, 0.18, 0.11], "PBEsol": [0.11, 0.11, 0.11], "LDA": [0.18, 0.18, 0.11]}, "the_cell's_lowest_and_highest_optical_vibration_per_cm": {"PBEsol": [75, 808]}, "gap_eV": {"r²SCAN+rVV10": 2.53, "PBEsol": 2.13, "LDA": 2.1, "HSE06": 3.68, "dielectric-dependent hybrid": 3.56}, "dielectric-dependent_hybrid's_share_of_exact_exchange": 0.157, "space_group": {"r²SCAN+rVV10": "C2, barely polar", "PBEsol": "C2, barely polar", "LDA": "C2, barely polar"}, "a_b_c_A": {"r²SCAN+rVV10": [3.783, 3.783, 9.453], "PBEsol": [3.78, 3.78, 9.483], "LDA": [3.751, 3.751, 9.394]}, "angles_deg": {"r²SCAN+rVV10": [90.1, 89.9, 90.0], "PBEsol": [90.1, 89.9, 90.0], "LDA": [90.1, 89.9, 90.0]}, "volume_per_formula_unit_A3": {"r²SCAN+rVV10": 33.83, "PBEsol": 33.86, "LDA": 33.04}, "mean_polar_shift_of_Ti_along_a_b_c_A": {"r²SCAN+rVV10": [0.005, 0.005, 0.0], "PBEsol": [0.004, 0.004, 0.0], "LDA": [0.004, 0.004, 0.0]}, "polarisation_of_the_ions'_shifts_by_formal_charges_uC_per_cm2": {"r²SCAN+rVV10": 0.9, "PBEsol": 0.8, "LDA": 0.8}, "what_explains_them_in_r²SCAN+rVV10": {"by_element": {"Ti": {"mean_bond_A": 1.946, "shortest_bond_A": 1.871, "coordination": 5.9, "largest_shift_A": 0.08, "mean_PBEsol_born_charge_along_a_b_c_e": [6.4, 6.4, 5.59]}, "Al": {"mean_bond_A": 1.909, "shortest_bond_A": 1.885, "coordination": 6.0, "largest_shift_A": 0.02, "mean_PBEsol_born_charge_along_a_b_c_e": [3.63, 3.63, 3.58]}, "O": {"largest_shift_A": 0.06, "mean_PBEsol_born_charge_along_a_b_c_e": [-3.15, -3.15, -2.77]}, "Li": {"mean_bond_A": 1.876, "shortest_bond_A": 1.866, "coordination": 4.0, "largest_shift_A": 0.02, "mean_PBEsol_born_charge_along_a_b_c_e": [0.97, 0.97, 1.06]}}, "framework's_bonds": {"ideal": 96, "lost": 0, "new": 0}, "valence_edge": {"over_the_mean_potential_at_the_oxygen_cores_eV": 122.3, "elements'_shares": {"O": 0.97}}, "conduction_edge": {"over_the_mean_potential_at_the_oxygen_cores_eV": 124.84, "elements'_shares": {"Ti": 0.97}}}, "changes": {"from": "anatase TiO₂, stress-free", "1000 over the mean static permittivity": {"r²SCAN+rVV10": 1.0, "PBEsol": 0.8, "LDA": 1.2, "methods_agree_on_the_sign": "yes"}, "the permittivity between fields of ±1 MV/cm along the most polarisable axis": {"r²SCAN+rVV10": -3.5, "PBEsol": -3.3, "LDA": -3.8, "methods_agree_on_the_sign": "yes"}, "the gap, in eV": {"r²SCAN+rVV10": -0.02, "PBEsol": -0.01, "LDA": -0.01, "HSE06": -0.01, "dielectric-dependent hybrid": 0.06, "methods_agree_on_the_sign": "too close to tell"}}, "a_further_search": "A search three times as long as the first, from another seed, ended no more than 0.5 meV per formula unit lower in PBEsol.", "r²SCAN+rVV10_structure": {"cell_A": [[7.567, -0.001, 0.005], [-0.001, 7.567, -0.005], [0.006, -0.006, 9.453]], "fractional_positions": {"Ti": "0.9965 0.9967 0.0050; 0.2494 0.2509 0.5031; 0.9960 0.2599 0.2496; 0.2476 0.9976 0.7500; 0.9991 0.5043 0.0037; 0.2467 0.7465 0.4950; 0.2482 0.5018 0.7509; 0.5009 0.9994 0.9969; 0.7504 0.2496 0.5030; 0.5054 0.2554 0.2500; 0.7518 0.9982 0.7491; 0.4996 0.5004 0.9970; 0.7543 0.7491 0.4963; 0.5099 0.7460 0.2504; 0.7516 0.5016 0.7500", "Al": "0.9978 0.7478 0.2500", "O": "0.0061 0.9984 0.2123; 0.2490 0.2494 0.7091; 0.9997 0.2527 0.4603; 0.2490 0.0001 0.9615; 0.2501 0.9990 0.5385; 0.9977 0.2513 0.0442; 0.2507 0.2421 0.2910; 0.9999 0.9983 0.7921; 0.0013 0.5028 0.2134; 0.2483 0.7499 0.7079; 0.9999 0.7475 0.4523; 0.2494 0.5000 0.9589; 0.2506 0.4998 0.5407; 0.9975 0.7499 0.0477; 0.2484 0.7561 0.2877; 0.0000 0.5017 0.7919; 0.4921 0.0007 0.2090; 0.7506 0.2497 0.7095; 0.5002 0.2521 0.4590; 0.7498 0.0006 0.9593; 0.7500 0.9994 0.5411; 0.5021 0.2502 0.0410; 0.7493 0.2479 0.2912; 0.4994 0.9990 0.7909; 0.4979 0.4993 0.2088; 0.7517 0.7500 0.7081; 0.5013 0.7477 0.4558; 0.7499 0.4998 0.9587; 0.7498 0.4999 0.5413; 0.5027 0.7497 0.0397; 0.7528 0.7513 0.2866; 0.4997 0.5006 0.7905", "Li": "0.2481 0.9981 0.2500"}}, "run_times": ["a search with the learned potential PET-MAD, 2 runs (49 atoms): 233 to 349 s each on 16 vCPUs (AMD EPYC).", "a search with the learned potential PET-MAD (49 atoms): 306 s on 32 vCPUs (AMD EPYC).", "PBEsol relaxation in VASP, 13 runs (49 atoms): 202 to 408 s each on 32 vCPUs (AMD EPYC, Intel Xeon).", "PBEsol forces on displaced atoms in VASP, 7 runs (49 atoms): 1,491 to 2,443 s each on 32 vCPUs (AMD EPYC, Intel Xeon).", "r²SCAN+rVV10 relaxation in VASP (49 atoms): 1,334 s on 32 vCPUs (AMD EPYC).", "PBEsol permittivity and Born charges by perturbation theory in VASP, 2 runs (49 atoms): 1,872 to 2,069 s each on 32 vCPUs (AMD EPYC).", "r²SCAN+rVV10 forces on displaced atoms in VASP, 5 runs (49 atoms): 808 to 1,504 s each on 32 vCPUs (AMD EPYC).", "r²SCAN+rVV10 relaxation under constant forces in VASP, 2 runs (49 atoms): 1,213 to 1,231 s each on 32 vCPUs (AMD EPYC).", "r²SCAN+rVV10 levels on a fine mesh in VASP (49 atoms): 2,010 s on 32 vCPUs (AMD EPYC).", "PBEsol relaxation under constant forces in VASP, 2 runs (49 atoms): 186 to 260 s each on 32 vCPUs (Intel Xeon).", "PBEsol levels on a fine mesh in VASP, 2 runs (49 atoms): 683 to 1,198 s each on 32 vCPUs (AMD EPYC).", "LDA relaxation in VASP (49 atoms): 295 s on 32 vCPUs (Intel Xeon).", "LDA forces on displaced atoms in VASP, 6 runs (49 atoms): 126 to 1,002 s each on 32 vCPUs (AMD EPYC, Intel Xeon).", "LDA permittivity and Born charges by perturbation theory in VASP (49 atoms): 1,385 s on 32 vCPUs (AMD EPYC).", "LDA relaxation under constant forces in VASP, 2 runs (49 atoms): 143 to 678 s each on 32 vCPUs (AMD EPYC, Intel Xeon).", "LDA levels on a fine mesh in VASP (49 atoms): 484 s on 32 vCPUs (Intel Xeon).", "HSE06 single point in VASP (49 atoms): 1,559 s on 32 vCPUs (AMD EPYC).", "dielectric-dependent hybrid single point in VASP (49 atoms): 1,114 s on 32 vCPUs (AMD EPYC)."]}